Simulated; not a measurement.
{"formula": "La2AlSn", "space_group": "P2_1/m", "property": "magnetic moments under pressure", "method": {"name": "r²SCAN, from cells of slightly less and more volume with the shape and atoms relaxed, at 0 K", "program": "dft", "known_error": "In our tests of r²SCAN on three strongly magnetic metals, the net moment's fall with pressure was within 12% of the measured one in two of them, but three times too small in YFe₂, and in 29 crystals whose d ln m/d ln V was 1 or more, another meta-GGA found no magnetic order in half, and typically differed by a factor of two in the rest."}, "notes": ["The values leave out spin–orbit coupling.", "The remaining notes are on the crystal's structure and ground state.", "r²SCAN can give a metal moments that are too large, or that the real one lacks, and can choose the wrong order."], "caution": "The crystal's structure or ground state is in some doubt; see the notes after the results.", "structure": {"cell": {"a": 6.404, "b": 4.394, "c": 9.293, "beta": 107.84}, "sites": [["La", "2e", 0.2046, 0.25, 0.4266], ["La", "2e", 0.7168, 0.25, 0.9329], ["Al", "2e", 0.1424, 0.25, 0.7858], ["Sn", "2e", 0.6381, 0.25, 0.2871]], "relaxed_in": "r²SCAN", "starting_structure": "a calculated one from the Alexandria database"}, "values": {"log_moment_slope_with_log_volume": 0.12, "hydrostatic_bulk_modulus_GPa": 55.3}, "ground_state": {"method": "r²SCAN", "program": "dft", "energy_above_hull_meV_per_atom": 36, "magnetic_order": "ferromagnetic", "kind_of_order_is_decided_in_this_method": false}, "notes_on_the_results": {"notes": ["With 2% less and more volume (steps of 0.02 in ln V), and the shape and atoms relaxed, in the same magnetic order, the pressure changes by +1.15 and −1.06 GPa, which is a bulk modulus of 55.3 GPa. Each 1% of volume changes a by 0.32%, b by 0.33% and c by 0.34%, and the angles too.", "The integral of the spin density's size, which is 0.29 μB per atom, changes by −0.25% when squeezed and by +0.23% when stretched, so d ln m/d ln V is 0.12. The net moment changes by +0.001 and −0.001 μB per formula unit.", "The remaining notes are on the crystal's structure and ground state.", "The magnetic order is undecided, since the lowest states are too close to rank with confidence."]}, "run_times": {"this_property": ["r²SCAN relaxation in a fixed cell, 7 runs (8 atoms, 378 k-points, spin-polarised): from 26 s (3 steps) to 2.5 min (4 steps) on 16 vCPUs, summing to 8.5 min."]}}